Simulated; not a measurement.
{"material": "amorphous Zr₀.₈Al₀.₂O₁.₉ on Ge", "family": "amorphous insulators on silicon, germanium and other cubic channels", "design": {"channel": "Ge", "host": "Zr", "guest": "Al", "share": 0.2, "nitrogen": 0}, "what": "one cell of amorphous Zr₀.₈Al₀.₂O₁.₉", "formula": "Al8Zr32O76", "method": "Quenched from the melt with the learned potential PET-MAD, which also gave the vibrations, and relaxed with its cell in r²SCAN (our DFT code). The gap with vibrations is from one snapshot, so its difference from the gap at rest is noisy. A gap is at Γ. It passes over one filled level for every 20 anions, and up to as many empty ones that are spread over fewer than ten atoms. The optical permittivity is from r²SCAN in VASP.", "check_against_measurements": {"summary": "This method failed its check, against internal photoemission from one group on 12 channels and photoemission from seven groups on silicon. Between channels, a change in the insulator's conduction edge over the channel's valence edge was 0.68 eV off (root mean square), where 0.5 was allowed and predicting no change gives 0.70. A change of insulator was 0.69 eV off for electrons, against 0.64, and 0.87 for holes, against 0.92. Without silica, both were about twice as far off as predicting no change. Against internal photoemission, the conduction edges of insulators other than silica lay 0.5 eV too low on silicon, on average, and 0.5 eV too high on germanium. Barriers for holes were 0.7 eV too high on average, and Al₂O₃'s and HfO₂'s on silicon 0.9 to 2.3 eV too high. Nine of the alloy channels weren't compared, SiGe among them. The channel's gap, which the barrier for electrons subtracts, is unchecked, as are the density, the permittivity and the bonds.", "properties": {}}, "caveats": ["By our own rule, a cell is partly crystallised if its cations' strongest Bragg peak is over half a perfect crystal's. Glassy ones have 0.15 to 0.4 of it, and some lie between.", "The hybrid's gaps of these glasses can miss those of real films by about 2 eV either way. Silica's is 9.9 eV against a measured 8.9 (Afanas'ev and Stesmans, 2000)."], "quench_ps": 13.8, "partly_crystallised": false, "density_g_cm3": 4.833, "optical_permittivity_zz": 4.082, "gap_ev": {"r2scan": 4.55, "hse06": 5.676, "dielectric_dependent_pbe0": 6.395, "dielectric_dependent_pbe0_with_vibrations": 5.861}, "cations": {"Al": {"anions_around": 4.875, "median_bond_angstrom": 1.831}, "Zr": {"anions_around": 6.375, "median_bond_angstrom": 2.127}}, "largest_force_left_ev_angstrom": 0.14, "structure_from_learned_potential": {"lattice_angstrom": [[11.515, 0.0, 0.0], [0.0, 11.515, 0.0], [0.0, 0.0, 11.515]], "sites_fractional": [["O", 0.8968, 0.3558, 0.2806], ["O", 0.0392, 0.8083, 0.6836], ["O", 0.7745, 0.1744, 0.801], ["O", 0.2804, 0.7213, 0.4717], ["Zr", 0.2079, 0.8433, 0.6382], ["Zr", 0.274, 0.5897, 0.849], ["Al", 0.9463, 0.54, 0.5278], ["Zr", 0.2021, 0.1011, 0.0964], ["O", 0.8028, 0.4721, 0.4811], ["O", 0.2668, 0.4409, 0.9666], ["O", 0.7684, 0.1603, 0.299], ["Zr", 0.8087, 0.0105, 0.754], ["O", 0.4666, 0.5521, 0.8661], ["O", 0.8636, 0.518, 0.0582], ["Al", 0.3877, 0.1026, 0.3718], ["Zr", 0.0414, 0.8094, 0.8642], ["Al", 0.4905, 0.8121, 0.6725], ["O", 0.4521, 0.6773, 0.6131], ["O", 0.3736, 0.7462, 0.8708], ["Zr", 0.5348, 0.8032, 0.1883], ["O", 0.25, 0.375, 0.3173], ["Zr", 0.9709, 0.8699, 0.1858], ["O", 0.4871, 0.8572, 0.0212], ["Zr", 0.2401, 0.8586, 0.3618], ["O", 0.6866, 0.7859, 0.0554], ["O", 0.344, 0.4819, 0.5135], ["Zr", 0.7934, 0.6772, 0.3749], ["O", 0.543, 0.8642, 0.5371], ["O", 0.8411, 0.9938, 0.1759], ["O", 0.0405, 0.0427, 0.1219], ["O", 0.9561, 0.8188, 0.0198], ["O", 0.1804, 0.0262, 0.6386], ["O", 0.4965, 0.0239, 0.8906], ["Zr", 0.7309, 0.977, 0.3102], ["O", 0.6295, 0.0446, 0.6936], ["O", 0.3155, 0.9835, 0.4566], ["O", 0.8734, 0.6798, 0.5595], ["O", 0.957, 0.5904, 0.3759], ["O", 0.8636, 0.263, 0.0632], ["Zr", 0.0921, 0.1011, 0.7719], ["Zr", 0.3542, 0.9177, 0.8985], ["Zr", 0.9194, 0.1681, 0.1906], ["O", 0.1094, 0.5057, 0.1609], ["Zr", 0.7562, 0.6949, 0.7247], ["O", 0.7975, 0.8576, 0.6608], ["O", 0.4843, 0.3142, 0.9006], ["O", 0.6511, 0.6452, 0.4865], ["O", 0.6003, 0.7786, 0.774], ["Zr", 0.2385, 0.3928, 0.1362], ["O", 0.8225, 0.2459, 0.5308], ["Zr", 0.5072, 0.2565, 0.1185], ["Zr", 0.5823, 0.1707, 0.8159], ["Zr", 0.5837, 0.5057, 0.1911], ["O", 0.1151, 0.2561, 0.1774], ["O", 0.4171, 0.1785, 0.7438], ["O", 0.6186, 0.339, 0.2482], ["O", 0.1297, 0.8399, 0.235], ["O", 0.3762, 0.9142, 0.6979], ["Zr", 0.6081, 0.4475, 0.8466], ["Al", 0.6636, 0.5023, 0.5409], ["O", 0.2341, 0.6672, 0.6888], ["Zr", 0.9513, 0.5153, 0.2173], ["O", 0.9911, 0.2447, 0.7368], ["Zr", 0.8188, 0.3194, 0.709], ["O", 0.421, 0.4122, 0.1776], ["O", 0.8776, 0.8513, 0.3678], ["O", 0.6176, 0.159, 0.0119], ["O", 0.1073, 0.5207, 0.5434], ["Zr", 0.8257, 0.6898, 0.0146], ["O", 0.5947, 0.9732, 0.1921], ["O", 0.3137, 0.2175, 0.459], ["O", 0.9715, 0.9891, 0.8312], ["Zr", 0.7475, 0.3228, 0.3749], ["Zr", 0.9374, 0.8647, 0.5439], ["O", 0.4643, 0.172, 0.2591], ["O", 0.1075, 0.8637, 0.4845], ["Al", 0.7967, 0.3865, 0.0124], ["O", 0.1394, 0.6737, 0.9113], ["O", 0.6565, 0.791, 0.3141], ["O", 0.7452, 0.9505, 0.899], ["O", 0.4908, 0.1004, 0.4963], ["Zr", 0.4185, 0.401, 0.3909], ["Al", 0.2453, 0.5912, 0.5538], ["Zr", 0.3081, 0.2921, 0.859], ["Al", 0.9481, 0.162, 0.5018], ["Zr", 0.4865, 0.71, 0.4513], ["Zr", 0.1036, 0.3687, 0.6511], ["O", 0.3293, 0.2368, 0.0603], ["O", 0.4076, 0.8084, 0.3044], ["O", 0.6837, 0.5324, 0.6887], ["O", 0.1875, 0.1584, 0.9106], ["Zr", 0.5398, 0.7022, 0.9326], ["O", 0.5885, 0.3883, 0.472], ["O", 0.4848, 0.5623, 0.3381], ["Zr", 0.625, 0.9812, 0.0114], ["O", 0.6924, 0.6147, 0.8986], ["O", 0.885, 0.7093, 0.8408], ["O", 0.2796, 0.9601, 0.0458], ["O", 0.2174, 0.2305, 0.6995], ["O", 0.2367, 0.4366, 0.7545], ["Al", 0.5978, 0.0081, 0.55], ["O", 0.9988, 0.1298, 0.3581], ["O", 0.7338, 0.5507, 0.2655], ["O", 0.1882, 0.9054, 0.8242], ["O", 0.9399, 0.0386, 0.5964], ["Zr", 0.3336, 0.1105, 0.6075], ["O", 0.6307, 0.3197, 0.7223], ["O", 0.0719, 0.2627, 0.5108], ["Zr", 0.1595, 0.2262, 0.3547], ["O", 0.5143, 0.6443, 0.1043], ["O", 0.727, 0.0062, 0.4744], ["O", 0.8884, 0.7016, 0.1914], ["O", 0.2506, 0.089, 0.2753], ["O", 0.7894, 0.4014, 0.8623], ["O", 0.9412, 0.4479, 0.6594], ["O", 0.6418, 0.4171, 0.0357]]}, "structure_after_r2scan": {"lattice_angstrom": [[11.102, -0.018, 0.138], [-0.018, 11.553, 0.535], [0.138, 0.535, 11.681]], "sites_fractional": [["O", 0.9108, 0.3492, 0.2902], ["O", 0.02, 0.8494, 0.6929], ["O", 0.7355, 0.1735, 0.7653], ["O", 0.2984, 0.7053, 0.4366], ["Zr", 0.1931, 0.8801, 0.6352], ["Zr", 0.2586, 0.6048, 0.8571], ["Al", 0.9523, 0.5545, 0.5588], ["Zr", 0.2132, 0.0951, 0.0993], ["O", 0.8101, 0.4662, 0.5699], ["O", 0.2288, 0.4489, 0.9739], ["O", 0.7476, 0.1943, 0.291], ["Zr", 0.836, 0.0337, 0.7426], ["O", 0.4562, 0.5471, 0.8923], ["O", 0.8754, 0.5078, 0.0651], ["Al", 0.4082, 0.0391, 0.3392], ["Zr", 0.0262, 0.8288, 0.8713], ["Al", 0.462, 0.7715, 0.6726], ["O", 0.4319, 0.6402, 0.604], ["O", 0.3593, 0.749, 0.8898], ["Zr", 0.5216, 0.8173, 0.1682], ["O", 0.2823, 0.3521, 0.3216], ["Zr", 0.955, 0.8728, 0.1928], ["O", 0.5103, 0.8709, 0.9903], ["Zr", 0.2281, 0.8525, 0.3578], ["O", 0.6644, 0.7182, 0.0785], ["O", 0.314, 0.4541, 0.5323], ["Zr", 0.7865, 0.6662, 0.3686], ["O", 0.5505, 0.8225, 0.5481], ["O", 0.8451, 0.0119, 0.2234], ["O", 0.0448, 0.043, 0.1337], ["O", 0.9369, 0.8256, 0.0294], ["O", 0.2176, 0.063, 0.645], ["O", 0.4791, 0.0676, 0.8571], ["Zr", 0.6778, 0.0377, 0.2958], ["O", 0.5787, 0.0534, 0.6419], ["O", 0.311, 0.9499, 0.4809], ["O", 0.8692, 0.6917, 0.5845], ["O", 0.9358, 0.5643, 0.3997], ["O", 0.8799, 0.2619, 0.0715], ["Zr", 0.1167, 0.1106, 0.7822], ["Zr", 0.3608, 0.925, 0.8882], ["Zr", 0.9345, 0.1744, 0.2096], ["O", 0.1225, 0.512, 0.1898], ["Zr", 0.7439, 0.7138, 0.7341], ["O", 0.7616, 0.8868, 0.6539], ["O", 0.4706, 0.3152, 0.8524], ["O", 0.6501, 0.6186, 0.4853], ["O", 0.5726, 0.7693, 0.7795], ["Zr", 0.2449, 0.3983, 0.1498], ["O", 0.828, 0.2551, 0.5208], ["Zr", 0.5176, 0.2683, 0.1257], ["Zr", 0.555, 0.202, 0.7384], ["Zr", 0.5542, 0.5233, 0.2122], ["O", 0.1306, 0.2467, 0.1932], ["O", 0.4355, 0.2354, 0.6124], ["O", 0.5621, 0.3415, 0.2864], ["O", 0.1192, 0.8289, 0.2342], ["O", 0.3809, 0.9035, 0.696], ["Zr", 0.6086, 0.4529, 0.8517], ["Al", 0.6541, 0.4901, 0.5837], ["O", 0.2438, 0.7116, 0.6864], ["Zr", 0.9535, 0.5116, 0.2328], ["O", 0.9655, 0.1936, 0.7033], ["Zr", 0.8365, 0.3303, 0.6989], ["O", 0.4244, 0.4332, 0.1357], ["O", 0.8909, 0.8129, 0.3628], ["O", 0.6196, 0.1813, 0.0186], ["O", 0.1168, 0.5672, 0.5565], ["Zr", 0.824, 0.6759, 0.0222], ["O", 0.6389, 0.9524, 0.1474], ["O", 0.3605, 0.1708, 0.425], ["O", 0.9727, 0.0102, 0.8492], ["Zr", 0.741, 0.3399, 0.3777], ["Zr", 0.9126, 0.8717, 0.5249], ["O", 0.5033, 0.1155, 0.2305], ["O", 0.0973, 0.8631, 0.483], ["Al", 0.8032, 0.3822, 0.015], ["O", 0.1151, 0.6823, 0.9107], ["O", 0.6181, 0.737, 0.2988], ["O", 0.7409, 0.9556, 0.8798], ["O", 0.5369, 0.0255, 0.4343], ["Zr", 0.4262, 0.3587, 0.4405], ["Al", 0.272, 0.6109, 0.5697], ["Zr", 0.2908, 0.322, 0.8799], ["Al", 0.966, 0.1776, 0.5201], ["Zr", 0.4912, 0.6998, 0.4362], ["Zr", 0.1575, 0.392, 0.6213], ["O", 0.3391, 0.2453, 0.0687], ["O", 0.4165, 0.875, 0.2983], ["O", 0.6496, 0.569, 0.7075], ["O", 0.1856, 0.1651, 0.9302], ["Zr", 0.5316, 0.6919, 0.9479], ["O", 0.599, 0.3883, 0.4891], ["O", 0.4645, 0.5406, 0.3566], ["Zr", 0.6222, 0.0203, 0.9763], ["O", 0.6918, 0.6094, 0.9047], ["O", 0.8729, 0.7295, 0.849], ["O", 0.2999, 0.9641, 0.0426], ["O", 0.2093, 0.2646, 0.7397], ["O", 0.2539, 0.4731, 0.7537], ["Al", 0.6387, 0.9505, 0.5495], ["O", 0.0111, 0.1357, 0.3779], ["O", 0.7308, 0.5101, 0.2876], ["O", 0.1856, 0.9299, 0.8295], ["O", 0.9323, 0.0339, 0.5806], ["Zr", 0.4014, 0.0652, 0.577], ["O", 0.6392, 0.3631, 0.7005], ["O", 0.1062, 0.2682, 0.5102], ["Zr", 0.1847, 0.2019, 0.362], ["O", 0.4555, 0.6632, 0.1224], ["O", 0.7538, 0.9605, 0.4432], ["O", 0.8779, 0.6841, 0.1984], ["O", 0.2558, 0.0498, 0.2788], ["O", 0.7915, 0.39, 0.8626], ["O", 0.9891, 0.4329, 0.6771], ["O", 0.6443, 0.4079, 0.0493]]}, "run_times": ["r²SCAN and HSE06 on the channel's crystal in our DFT code (8 atoms): 44 s on 16 vCPUs (Intel Xeon).", "melt, quench and vibrations of the glass with PET-MAD, 6 runs (116 atoms): 927 to 3,151 s each on 4 vCPUs (AMD EPYC, Intel Xeon).", "r²SCAN relaxation of the glass in our DFT code, 6 runs (116 atoms): 116 to 660 s each on 16 vCPUs (AMD EPYC, Intel Xeon).", "levels of the glass in our DFT code, once with HSE06 and twice with dielectric-dependent PBE0, 6 runs (116 atoms): 345 to 671 s each on 16 vCPUs (AMD EPYC, Intel Xeon).", "melt and quench of the insulator on the channel with PET-MAD, 10 runs (220 atoms): 418 to 1,483 s each on 16 vCPUs (AMD EPYC, Intel Xeon).", "r²SCAN relaxation of the stack in our DFT code, 10 runs (220 atoms): 241 to 523 s each on 16 vCPUs (Intel Xeon)."]}